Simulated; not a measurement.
{"formula": "Ba3MnSb2O9", "space_group": "P-3m1", "property": "magnetocrystalline anisotropy and orbital moments", "method": {"name": "r²SCAN with spin–orbit coupling, by second variation with a local stand-in for r²SCAN's exchange–correlation kernel in the spins' response", "program": "dft", "known_error": "On insulators with first-row d³ or high-spin d⁵ ions in our tests, it missed the measured anisotropy by up to 0.35 meV per magnetic atom."}, "notes": ["These values belong to the calculated collinear order, which may well not be the real one, and another order would have others.", "The finest k-mesh has 864 points, with 226 empty bands and a smearing of 0.1 eV.", "The remaining notes are on the crystal's structure and ground state.", "A non-collinear magnetic order, of which none was calculated, may be lower.", "In our tests on oxides of divalent Mn or Ni, the gap in r²SCAN with a U was mostly too narrow, by up to 1.8 eV.", "r²SCAN+U can choose the wrong magnetic order, or give one to a crystal that really has none."], "caution": "Some of these results are doubtful; see the notes after them.", "values": {"anisotropy_constant_MJ_per_m3": null}, "structure": {"cell": {"a": 5.817, "c": 7.161}, "sites": [["Ba", "1a", 0, 0, 0], ["Ba", "2d", "1/3", "2/3", 0.3432], ["Mn", "1b", 0, 0, 0.5], ["Sb", "2d", "1/3", "2/3", 0.8299], ["O", "3e", 0.5, 0, 0], ["O", "6i", 0.172, 0.828, 0.6796]], "relaxed_in": "r²SCAN+U (U = 1.7 eV on Mn)", "starting_structure": "a calculated one from the Alexandria database"}, "ground_state": {"method": "r²SCAN+U", "program": "dft", "energy_above_hull_meV_per_atom": 0, "magnetic_order": "antiferromagnetic"}, "notes_on_the_results": {"notes": ["None of the figures below is given as a value, since r²SCAN loses the gap that the crystal has in its ground state.", "Spin–orbit coupling is added to the collinear state by second variation. In r²SCAN the spin moments within atomic spheres are Mn ±4.12 μB. This calculation leaves out the U, so its moments and gap differ from the ground state's.", "The easiest direction comes out as [0.21 0.43 1]. Spins along a cost 0.0363 meV per magnetic atom more, and along [0.50 1 −0.21], the hardest, 0.0642. The barrier between the first two is K = 0.0277 MJ/m³, to within about 0.0016 from the k-points and their smearing. The order has less symmetry than the crystal, and this is for the domain whose spins are reversed by the shortest step along [110] and kept by that along a.", "Orbital moments within atomic spheres, in second variation, with the spins along [0.21 0.43 1] and then along a, and positive where parallel to the atom's spin: Mn −0.002 and −0.001 μB.", "In the calculated order, spins are opposed in 2/3 of the Mn–Mn pairs at 5.82 Å and in all at 7.16 Å. The real crystal's pattern can be another."]}, "run_times": {"this_property": ["r²SCAN single point with force-theorem magnetic anisotropy, 2 runs (30 atoms, 108 k-points, spin-polarised): 2.4 min and 12 min (864-point k-mesh for the non-self-consistent bands) on 16 vCPUs (AMD EPYC).", "pymatgen, Ewald sums of magnetic dipoles: 1 s on 4 vCPUs (AMD EPYC).", "Together these used 3.8 vCPU-hours."]}}